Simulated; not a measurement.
{"material": "amorphous SiO₂/largely crystalline HfO₂ with an oxide layer of 50% Ag and 50% Lu, at 10.9×10¹⁴ cations/cm²", "family": "thinner and thicker dipole layers between amorphous silica and largely crystalline hafnia", "design": {"dopant": "Lu", "codopant": "Ag", "share": 50, "cations": 12}, "added_cations_1e14_per_cm2": {"Ag": 5.44, "Lu": 5.44}, "method": "Learned potentials made this structure. NEP89 quenched the two films, and PET-MAD relaxed them, and then, with every mass set to 25 u, melted the middle of the stack at 5000 K, held it at 3200 K for 4.5 ps, cooled it to 1400 K in 9 ps and then to 100 K, and relaxed it. r²SCAN at 500 eV (PAW, Γ point, dipole correction) then relaxed it for up to 12 steps, towards 0.12 eV/Å. Atoms tagged 0 stayed where the potentials put them, and those tagged 2 moved as one body. The undoped stacks' and crystalline oxides' values were calculated beforehand in the DFT code, with the same PAW files. A threshold shift is the vacuum step of a blank, which is the same stack with a layer of HfO₂, less this stack's. The blank's layer has as many cations as this one. What HSE06 adds to the blank is taken from a blank with eight. No cell was tested for whether bonds still join the silica to the hafnia.", "check_against_measurements": "At this dose the method failed its check. With La, Al and Y, mean shifts from the blank were 0.37 V off, where predicting no shift gives 0.29, though the three came out in the measured order. From the stack with no layer, which wasn't the check's zero, they were 0.20 V off. The measured values were interpolated or scaled from other doses, and the other elements and quantities are unchecked at this one. No measured shift was compared for Ag. No measured shift was compared for Lu.", "limits": "There is no silicon channel, gate metal or fixed charge, and the layer was put at the interface by hand. The potentials have no explicit long-range electrostatics. PET-MAD's energies favour large dipoles more than r²SCAN's do, so it probably exaggerates differences between layers. The slab's free faces can set its gap. The melt's height is fixed by an assumed volume for each oxide, which the added thickness mostly repeats.", "note": "This is one small glass. Its step scatters from glass to glass by 0.6 to 1.2 V, depending on the layer, so only the mean of many is a prediction. A state's shares are as the DFT code divides it among the atoms, and another division would give other shares.", "zero_of_the_shifts": "The blank only adds HfO₂ to HfO₂, which should shift nothing, yet its vacuum step lies 0.41 ± 0.05 V from that of the stack with no layer, for an unknown cause. So the zero of these shifts is unsure by about that much, and those from the blank were mostly more negative than the measured ones.", "threshold_shift_of_all_cells_V": {"mean": -1.001, "standard_error": 0.092, "cells": 122, "mean_from_the_stack_with_no_layer": -0.573}, "r2SCAN": {"vacuum_step_hafnia_less_silica_eV": 0.005, "slab_gap_eV": 1.523, "highest_filled_state_shares": {"Si": 0.0, "O": 0.61, "Hf": 0.01, "Lu": 0.05, "Ag": 0.33}, "lowest_empty_state_shares": {"Si": 0.05, "O": 0.41, "Hf": 0.0, "Lu": 0.02, "Ag": 0.52}, "threshold_shift_V": -2.12, "largest_force_left_eV_per_angstrom": 0.116, "dopants": {"Ag": {"effective_coordination_number": 2.74, "oxygen_bond_angstrom": 2.293, "share_of_its_oxygens_on_Si": 0.79, "share_of_its_oxygens_on_Hf": 0.14}, "Lu": {"effective_coordination_number": 5.16, "oxygen_bond_angstrom": 2.2, "share_of_its_oxygens_on_Si": 0.48, "share_of_its_oxygens_on_Hf": 0.63}}, "Si_O_Si_bridges": 40, "oxygens_on_one_Si": 16, "O_O_bonds": 0}, "structure_from_the_learned_potentials": {"cell_angstrom": [10.5, 10.5, 30.0], "elements": "Si O Si O Si O Si Si O O O Si O Si O O O Si O O O O Si O Si O O O O Si O O O O O O Si Si Si Si Si O O O O O Si O O O O O O O O O Si O O O Si Si O O O Si O Si O O Si Si O O Hf Hf O O Hf O Hf O O O O Hf Hf O Hf O Hf O O Hf O O O O O Hf O Hf O O O O Hf O O O O Hf O O Hf O O Hf Hf O O Hf O Hf Hf O Hf O O O Hf O O O Hf O O O O O O Hf Hf O O O Lu Lu Lu O O Ag O O O O Ag O Ag Lu Lu Ag Ag O Lu O O Ag", "tags": "010100001111110111111101100110010010111010000111100000100001010011010010121221122121122112221112211121211111221211112211122212121221221222121222111111111111111111111111", "positions_angstrom": [[3.743, 9.258, 7.299], [5.952, 1.556, 17.518], [0.996, 9.025, 6.457], [2.537, 3.85, 9.578], [5.669, 6.847, 7.465], [3.729, 0.395, 7.512], [1.188, 6.043, 6.138], [9.689, 3.949, 5.907], [9.13, 8.439, 13.113], [1.92, 7.944, 13.038], [5.495, 5.931, 12.351], [8.744, 1.145, 9.375], [1.266, 7.719, 10.351], [1.581, 4.474, 10.72], [6.398, 7.084, 8.89], [6.476, 3.345, 12.541], [4.522, 3.092, 15.75], [6.024, 4.602, 11.605], [0.192, 4.762, 9.994], [8.694, 10.37, 10.333], [5.721, 0.922, 15.067], [3.244, 1.746, 10.806], [3.985, 4.706, 6.259], [4.652, 10.043, 19.349], [6.795, 10.154, 14.817], [5.349, 4.508, 5.334], [6.988, 3.467, 7.167], [9.279, 2.383, 10.39], [9.317, 2.474, 13.006], [10.188, 5.199, 8.572], [9.614, 4.097, 7.534], [0.547, 1.002, 11.827], [8.946, 6.193, 8.857], [3.477, 3.138, 6.498], [2.298, 5.716, 11.473], [4.702, 2.614, 8.58], [4.851, 1.585, 16.344], [8.914, 6.987, 12.416], [3.864, 2.977, 9.92], [4.295, 1.884, 7.195], [5.363, 4.482, 15.938], [2.595, 9.152, 6.15], [4.532, 5.652, 7.51], [8.241, 4.316, 5.201], [0.747, 9.041, 8.068], [4.74, 3.91, 10.858], [1.363, 7.04, 11.848], [8.102, 7.347, 11.005], [10.415, 6.413, 12.139], [8.18, 1.117, 6.163], [0.695, 7.567, 5.791], [9.844, 1.242, 8.172], [0.072, 10.287, 5.969], [0.232, 5.026, 5.32], [1.977, 10.129, 10.334], [2.716, 5.594, 5.734], [6.854, 4.629, 6.016], [5.634, 1.477, 6.383], [7.288, 1.22, 8.574], [8.114, 5.908, 13.243], [9.772, 1.103, 6.521], [10.244, 2.467, 11.696], [5.046, 8.304, 6.962], [3.22, 8.6, 8.692], [7.078, 4.993, 10.406], [7.639, 6.395, 9.786], [6.85, 6.189, 6.526], [1.736, 8.88, 9.356], [0.929, 5.877, 7.749], [10.278, 2.436, 5.723], [2.197, 0.69, 11.525], [7.044, 1.832, 7.078], [7.425, 0.994, 19.699], [3.055, 3.063, 22.786], [5.459, 1.462, 19.531], [1.806, 6.555, 24.372], [5.91, 4.81, 24.796], [7.1, 8.562, 20.687], [2.96, 9.96, 20.619], [0.66, 4.806, 24.799], [1.807, 3.057, 24.372], [8.888, 3.172, 18.608], [8.305, 3.057, 22.787], [9.474, 1.321, 21.165], [6.634, 8.41, 17.93], [9.718, 8.305, 23.268], [7.057, 3.058, 24.373], [1.414, 6.608, 18.976], [2.652, 3.095, 20.607], [0.662, 8.306, 24.793], [4.469, 8.309, 23.268], [5.584, 10.059, 22.983], [4.142, 4.785, 21.119], [5.229, 4.772, 19.386], [9.304, 9.786, 18.782], [0.662, 1.308, 24.795], [8.304, 6.56, 22.786], [1.497, 3.178, 18.833], [7.841, 6.629, 16.028], [5.511, 8.108, 19.482], [3.103, 4.811, 24.744], [8.306, 6.743, 20.648], [0.332, 6.554, 22.983], [4.146, 6.542, 19.124], [4.24, 8.227, 21.175], [1.722, 8.343, 20.816], [8.515, 10.037, 20.638], [9.639, 8.314, 21.068], [0.334, 3.058, 22.982], [3.053, 10.057, 22.785], [7.873, 9.948, 16.025], [9.719, 4.806, 23.269], [1.596, 4.818, 20.847], [9.198, 4.828, 20.902], [8.428, 8.099, 17.143], [4.338, 1.329, 21.204], [8.354, 1.311, 24.744], [1.805, 10.056, 24.37], [0.504, 8.37, 18.956], [1.954, 9.697, 18.727], [1.937, 1.194, 20.389], [9.719, 1.308, 23.269], [5.911, 1.308, 24.798], [7.055, 6.558, 24.371], [8.362, 2.93, 20.53], [3.104, 8.308, 24.743], [2.696, 6.545, 20.642], [3.103, 1.309, 24.738], [9.111, 6.912, 18.801], [8.351, 4.809, 24.741], [4.469, 4.809, 23.269], [6.574, 6.168, 19.921], [8.354, 8.308, 24.744], [8.303, 10.059, 22.787], [7.609, 2.591, 14.041], [5.583, 3.058, 22.984], [3.054, 6.558, 22.786], [5.912, 8.31, 24.795], [0.232, 1.016, 16.73], [0.33, 10.057, 22.983], [6.754, 4.268, 15.034], [4.471, 1.308, 23.267], [7.057, 10.058, 24.374], [5.583, 6.56, 22.981], [10.489, 8.318, 16.941], [4.731, 5.811, 15.375], [0.244, 4.838, 18.943], [8.239, 4.56, 16.785], [8.656, 1.097, 17.475], [1.04, 3.426, 11.835], [6.048, 8.817, 14.322], [3.917, 8.658, 13.629], [8.382, 2.516, 15.859], [7.581, 0.504, 13.602], [4.096, 2.984, 19.097], [2.811, 0.419, 12.979], [1.597, 0.496, 14.962], [6.443, 3.299, 20.218], [4.405, 2.143, 13.175], [6.422, 6.61, 14.32], [1.868, 1.214, 18.069], [0.889, 8.116, 15.035], [4.401, 7.027, 10.708], [3.44, 0.915, 16.633], [9.138, 10.287, 12.318], [5.969, 4.585, 17.456], [10.258, 4.974, 16.866], [0.428, 3.105, 16.206]]}, "structure_after_r2SCAN": {"cell_angstrom": [10.5, 10.5, 30.0], "elements": "Si O Si O Si O Si Si O O O Si O Si O O O Si O O O O Si O Si O O O O Si O O O O O O Si Si Si Si Si O O O O O Si O O O O O O O O O Si O O O Si Si O O O Si O Si O O Si Si O O Hf Hf O O Hf O Hf O O O O Hf Hf O Hf O Hf O O Hf O O O O O Hf O Hf O O O O Hf O O O O Hf O O Hf O O Hf Hf O O Hf O Hf Hf O Hf O O O Hf O O O Hf O O O O O O Hf Hf O O O Lu Lu Lu O O Ag O O O O Ag O Ag Lu Lu Ag Ag O Lu O O Ag", "tags": "010100001111110111111101100110010010111010000111100000100001010011010010121221122121122112221112211121211111221211112211122212121221221222121222111111111111111111111111", "positions_angstrom": [[3.743, 9.258, 7.299], [5.83, 1.38, 17.298], [0.996, 9.025, 6.457], [2.461, 3.744, 9.593], [5.669, 6.847, 7.465], [3.729, 0.395, 7.512], [1.188, 6.043, 6.138], [9.689, 3.949, 5.907], [9.108, 8.382, 13.125], [1.884, 7.915, 12.981], [5.523, 5.856, 12.271], [8.742, 1.157, 9.378], [1.252, 7.712, 10.326], [1.542, 4.425, 10.737], [6.398, 7.084, 8.89], [6.508, 3.235, 12.326], [4.37, 2.911, 15.528], [6.044, 4.545, 11.494], [0.179, 4.749, 9.984], [8.738, 10.383, 10.334], [5.612, 0.774, 14.85], [3.305, 1.733, 10.868], [3.985, 4.706, 6.259], [4.511, 9.84, 19.117], [6.692, 10.0, 14.642], [5.349, 4.508, 5.334], [6.988, 3.467, 7.167], [9.256, 2.429, 10.338], [9.248, 2.234, 12.946], [10.188, 5.199, 8.572], [9.614, 4.097, 7.534], [0.562, 1.004, 11.681], [8.946, 6.193, 8.857], [3.477, 3.138, 6.498], [2.268, 5.682, 11.45], [4.702, 2.614, 8.58], [4.725, 1.398, 16.138], [8.876, 6.949, 12.405], [3.845, 2.959, 9.917], [4.295, 1.884, 7.195], [5.226, 4.303, 15.746], [2.595, 9.152, 6.15], [4.532, 5.652, 7.51], [8.241, 4.316, 5.201], [0.747, 9.041, 8.068], [4.695, 3.975, 10.771], [1.326, 6.999, 11.806], [8.064, 7.338, 10.998], [10.375, 6.39, 12.084], [8.18, 1.117, 6.163], [0.695, 7.567, 5.791], [9.844, 1.242, 8.172], [0.072, 10.287, 5.969], [0.232, 5.026, 5.32], [2.028, 10.135, 10.276], [2.716, 5.594, 5.734], [6.854, 4.629, 6.016], [5.634, 1.477, 6.383], [7.288, 1.22, 8.574], [8.084, 5.835, 13.181], [9.772, 1.103, 6.521], [10.198, 2.425, 11.664], [5.046, 8.304, 6.962], [3.22, 8.6, 8.692], [7.097, 4.956, 10.31], [7.633, 6.39, 9.771], [6.85, 6.189, 6.526], [1.74, 8.871, 9.346], [0.929, 5.877, 7.749], [10.278, 2.436, 5.723], [2.198, 0.667, 11.495], [7.044, 1.832, 7.078], [7.273, 0.79, 19.482], [2.92, 2.857, 22.566], [5.311, 1.266, 19.308], [1.672, 6.349, 24.153], [5.775, 4.604, 24.576], [6.953, 8.342, 20.484], [2.838, 9.765, 20.41], [0.525, 4.6, 24.579], [1.672, 2.852, 24.152], [8.727, 2.987, 18.409], [8.17, 2.851, 22.567], [9.315, 1.113, 20.943], [6.508, 8.255, 17.731], [9.584, 8.099, 23.048], [6.922, 2.852, 24.153], [1.273, 6.416, 18.788], [2.511, 2.905, 20.407], [0.528, 8.1, 24.573], [4.334, 8.104, 23.048], [5.449, 9.853, 22.763], [4.001, 4.582, 20.895], [5.086, 4.568, 19.179], [9.135, 9.58, 18.568], [0.527, 1.102, 24.576], [8.169, 6.355, 22.566], [1.342, 2.973, 18.659], [7.713, 6.429, 15.917], [5.372, 7.903, 19.259], [2.968, 4.605, 24.525], [8.153, 6.541, 20.442], [0.198, 6.348, 22.763], [4.011, 6.335, 18.898], [4.109, 8.019, 20.949], [1.593, 8.143, 20.631], [8.346, 9.833, 20.431], [9.506, 8.124, 20.829], [0.2, 2.852, 22.762], [2.918, 9.851, 22.565], [7.754, 9.788, 15.848], [9.585, 4.6, 23.05], [1.456, 4.629, 20.66], [9.051, 4.62, 20.684], [8.32, 7.925, 16.991], [4.223, 1.112, 20.985], [8.219, 1.105, 24.524], [1.671, 9.85, 24.15], [0.361, 8.17, 18.844], [1.791, 9.519, 18.551], [1.814, 1.001, 20.206], [9.585, 1.102, 23.049], [5.776, 1.102, 24.578], [6.92, 6.353, 24.152], [8.204, 2.729, 20.337], [2.969, 8.102, 24.523], [2.571, 6.345, 20.432], [2.968, 1.104, 24.518], [8.982, 6.706, 18.611], [8.216, 4.603, 24.521], [4.334, 4.603, 23.049], [6.445, 5.956, 19.678], [8.22, 8.102, 24.525], [8.168, 9.853, 22.567], [7.454, 2.388, 13.889], [5.448, 2.852, 22.764], [2.919, 6.352, 22.566], [5.777, 8.105, 24.575], [0.086, 0.853, 16.554], [0.196, 9.851, 22.763], [6.605, 4.087, 14.835], [4.336, 1.102, 23.047], [6.922, 9.852, 24.154], [5.448, 6.354, 22.761], [10.367, 8.133, 16.786], [4.591, 5.637, 15.198], [0.094, 4.637, 18.768], [8.126, 4.355, 16.62], [8.513, 0.922, 17.314], [0.948, 3.436, 11.88], [5.938, 8.663, 14.159], [3.862, 8.617, 13.477], [8.241, 2.328, 15.672], [7.466, 0.323, 13.419], [3.943, 2.775, 18.87], [2.723, 0.323, 12.96], [1.383, 0.371, 14.792], [6.288, 3.091, 20.011], [4.176, 2.301, 13.211], [6.333, 6.474, 14.241], [1.743, 1.029, 17.876], [0.852, 8.011, 14.96], [4.386, 7.16, 10.906], [3.321, 0.714, 16.415], [9.189, 10.242, 12.335], [5.824, 4.362, 17.256], [10.134, 4.757, 16.674], [0.387, 2.949, 15.853]]}, "run_times": ["melt and quench of 2 cells with the learned potential PET-MAD, 64 runs (168 atoms): 2,308 to 5,326 s each on 4 vCPUs (AMD EPYC, Intel Xeon).", "r²SCAN relaxation, 125 runs (168 atoms): 147 to 1,434 s each on 16 vCPUs (AMD EPYC, Intel Xeon).", "HSE06 single point, 4 runs (168 atoms): 546 to 1,213 s each on 16 vCPUs (AMD EPYC, Intel Xeon)."]}